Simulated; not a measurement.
{"material": "amorphous Si₅₁Al₃₇B₁₂ oxynitride with 20% N", "family": "silicate glasses and oxynitrides", "design": {"base": "Si", "second": "B", "second_percent": 12, "third": "Al", "third_percent": 37, "fourth": null, "fourth_percent": 0, "nitrogen": 20}, "nominal_atomic_percent": {"Al": 14.26, "B": 4.62, "N": 12.29, "O": 49.18, "Si": 19.65}, "method": "One cell of this glass, which learned potentials quenched from the melt and DFT then relaxed. One cell's values scatter about the glass's. Springs kept the hot anions from pairing. So fast a quench leaves more disorder than a real glass has, and the composition may really crystallise or unmix. VASP then calculated the cells in r²SCAN+rVV10 at one k-point, without spin. A cell counts as relaxed if no force is over 0.15 eV/Å. A learned potential proposes how the ions follow a strain or a field, and directions in which it slides are pinned. That can leave one cell's modulus a fifth too high. The moduli are Voigt's averages, an upper bound. Neighbours are counted within 1.32 times the cation's usual distance to its three nearest anions, and their means are over the cations. The mean bond length averages each kind of bond's median. The formation energy is from the elements' crystals and molecules, whose runs had their own cutoff and k-meshes, with no correction. The electrons' responses are plain r²SCAN's. The spectrum is of independent electrons on a finer mesh, with the empty bands raised by HSE06's shift. Tauc's line is fitted where α is 30,000 to 200,000 per cm, and no gap is given where it ends well below the cells' lowest transitions. The index is at 633 nm, from ε∞ in a finite field, with that spectrum's dispersion.", "check_against_measurements": {"summary": "Against measurements on dense films and bulk glasses of oxides and oxynitrides, this method's mean error, and its root-mean-square error in a change, were: density 1% low and 5% (45 cases); Young's modulus 18% low and 21% (29 cases); index 1% high and 3% (34 cases); dielectric constant κ 3% low and 37% (76 cases); Tauc gap 13% low and 23% (31 cases, and 1 with no value). Over amorphous materials of all sorts, they were 1% high and 2% for 50 bond lengths, and 1% high and 13% for 53 coordination numbers. No formation energy or thermal conductivity was compared.", "properties": {"density": {"bar": "met", "least_change_taken_as_resolved": "12%"}, "Young's modulus": {"bar": "missed, with an error in a change of 21% (23% among films), against a bar of 11% and 64% for predicting no change", "least_change_taken_as_resolved": "26%"}, "refractive index": {"bar": "missed, with an error in a change of 4.1% among films, against a bar of 3.5% and 19% for predicting no change", "least_change_taken_as_resolved": "7%"}, "dielectric constant κ": {"bar": "missed, with an error in a change of 37% (45% among films), against a bar of 15% and 90% for predicting no change", "least_change_taken_as_resolved": "57%"}, "Tauc gap": {"bar": "missed, with an error in a change of 23%, against a bar of 9% and 39% for predicting no change", "least_change_taken_as_resolved": "26%"}, "mean bond length": {"bar": "missed, with an error in a change of 2.7% among films, against a bar of 2% and 22% for predicting no change", "least_change_taken_as_resolved": "4%"}, "mean coordination number": {"bar": "missed, with an error in a change of 13% (15% among films), against a bar of 10% and 69% for predicting no change", "least_change_taken_as_resolved": "17%"}}}, "atoms_in_the_cell": {"Al": 14, "B": 4, "N": 12, "O": 49, "Si": 20}, "density_g_per_cm3": 2.756, "youngs_modulus_gpa": 122.278, "mean_coordination": 4.079, "mean_bond_length_angstrom": 1.709, "formation_energy_ev_per_atom": -2.575, "static_dielectric_constant": 6.688, "refractive_index": 1.667, "tauc_gap_ev": 5.943, "bulk_modulus_gpa": 74.386, "shear_modulus_gpa": 49.868, "electronic_dielectric_constant": 2.734, "hse06_gap_between_levels_at_gamma_ev": 4.819, "failures": [], "structure_from_the_learned_potential": {"cubic_cell_side_angstrom": 10.562, "positions_angstrom": {"Al": [[0.705, 6.855, 10.487], [9.242, 6.674, 8.503], [7.909, 4.41, 9.806], [9.273, 1.731, 0.662], [0.124, 5.119, 4.353], [7.705, 5.818, 2.647], [2.027, 7.369, 8.142], [2.677, 8.731, 0.49], [9.851, 4.717, 1.631], [1.426, 3.613, 0.758], [8.351, 1.304, 3.581], [0.721, 1.191, 6.318], [1.165, 2.121, 3.425], [6.958, 3.84, 5.243]], "B": [[5.607, 8.789, 7.458], [7.046, 0.264, 7.752], [8.25, 8.084, 0.278], [1.055, 9.143, 2.185]], "N": [[5.06, 6.057, 10.269], [5.334, 3.648, 6.124], [3.964, 5.604, 4.448], [6.814, 7.816, 0.021], [0.756, 5.28, 0.782], [2.282, 2.138, 1.821], [6.124, 3.614, 9.898], [8.408, 10.03, 3.878], [3.969, 2.645, 3.949], [2.492, 6.28, 6.752], [6.482, 1.629, 7.882], [10.417, 10.136, 5.941]], "O": [[8.332, 2.457, 9.88], [0.854, 3.734, 3.717], [4.996, 9.126, 6.313], [2.277, 10.32, 10.037], [3.218, 3.97, 10.152], [4.537, 3.95, 1.617], [2.377, 7.458, 9.877], [4.309, 1.172, 6.231], [4.137, 10.355, 4.124], [0.171, 4.875, 6.243], [1.074, 8.142, 1.26], [7.441, 2.499, 4.306], [0.021, 0.595, 0.698], [10.219, 3.019, 1.352], [1.581, 2.204, 10.033], [2.986, 8.187, 4.814], [6.646, 5.283, 4.108], [9.304, 5.247, 3.253], [2.042, 10.105, 1.836], [5.506, 7.534, 7.997], [1.253, 6.398, 4.319], [6.426, 9.789, 2.178], [9.269, 7.365, 10.221], [0.031, 9.836, 8.576], [2.373, 9.019, 7.714], [4.225, 8.35, 1.166], [7.863, 7.499, 2.99], [7.504, 5.944, 8.799], [8.173, 5.003, 0.998], [8.353, 0.112, 7.496], [5.022, 1.395, 1.84], [6.408, 0.744, 10.382], [1.614, 3.965, 8.192], [0.386, 9.165, 3.343], [1.934, 1.249, 4.873], [2.604, 3.776, 5.879], [8.979, 8.042, 7.396], [8.646, 9.049, 1.173], [8.263, 4.334, 6.23], [1.788, 1.064, 7.715], [0.449, 6.695, 8.638], [5.734, 6.345, 2.198], [3.97, 2.5, 8.312], [9.363, 4.54, 8.555], [6.321, 9.728, 8.11], [10.206, 1.175, 3.716], [5.448, 7.879, 4.172], [10.151, 2.447, 6.75], [7.877, 1.377, 1.812]], "Si": [[1.623, 10.201, 8.457], [10.04, 10.101, 4.307], [2.598, 2.957, 8.967], [4.782, 4.399, 0.024], [9.551, 3.899, 7.043], [6.233, 6.832, 9.267], [3.974, 2.557, 2.257], [5.385, 7.295, 0.891], [5.079, 2.286, 7.125], [4.016, 3.98, 5.076], [1.621, 0.835, 0.693], [5.364, 6.305, 3.819], [7.851, 9.046, 2.632], [3.612, 1.174, 4.797], [6.383, 0.647, 1.431], [4.407, 8.924, 4.85], [6.724, 2.094, 9.512], [1.758, 4.787, 6.823], [9.549, 9.549, 7.315], [2.633, 6.639, 5.074]]}}, "structure_relaxed_by_dft": {"cubic_cell_side_angstrom": 10.524, "positions_angstrom": {"Al": [[0.701, 6.834, 10.444], [9.212, 6.64, 8.471], [7.877, 4.391, 9.79], [9.244, 1.722, 0.679], [0.111, 5.112, 4.354], [7.674, 5.78, 2.631], [2.032, 7.373, 8.105], [2.668, 8.709, 0.513], [9.838, 4.686, 1.639], [1.486, 3.624, 0.712], [8.306, 1.297, 3.581], [0.738, 1.214, 6.283], [1.126, 2.127, 3.39], [6.927, 3.838, 5.239]], "B": [[5.591, 8.755, 7.4], [7.038, 0.264, 7.73], [8.205, 8.067, 0.259], [1.041, 9.1, 2.19]], "N": [[5.002, 6.024, 10.206], [5.309, 3.661, 6.126], [3.934, 5.591, 4.416], [6.773, 7.775, 10.522], [0.758, 5.258, 0.767], [2.272, 2.129, 1.816], [6.093, 3.595, 9.863], [8.37, 9.987, 3.881], [3.976, 2.646, 3.933], [2.497, 6.272, 6.732], [6.472, 1.624, 7.844], [10.411, 10.106, 5.943]], "O": [[8.311, 2.451, 9.86], [0.864, 3.731, 3.744], [5.002, 9.106, 6.248], [2.303, 10.303, 10.014], [3.16, 3.873, 10.116], [4.499, 3.954, 1.604], [2.372, 7.467, 9.837], [4.293, 1.167, 6.203], [4.139, 10.336, 4.069], [0.165, 4.879, 6.233], [1.054, 8.105, 1.26], [7.39, 2.481, 4.312], [0.004, 0.555, 0.735], [10.197, 2.986, 1.397], [1.513, 2.162, 10.004], [2.975, 8.18, 4.786], [6.619, 5.258, 4.097], [9.265, 5.213, 3.255], [2.044, 10.059, 1.838], [5.47, 7.495, 7.933], [1.231, 6.399, 4.305], [6.383, 9.747, 2.18], [9.233, 7.341, 10.179], [0.073, 9.822, 8.567], [2.411, 9.026, 7.672], [4.196, 8.293, 1.203], [7.852, 7.462, 2.948], [7.467, 5.908, 8.757], [8.155, 4.976, 1.001], [8.36, 0.125, 7.526], [4.985, 1.391, 1.796], [6.4, 0.718, 10.332], [1.596, 3.935, 8.165], [0.378, 9.132, 3.347], [1.932, 1.245, 4.84], [2.591, 3.762, 5.871], [8.965, 8.02, 7.374], [8.592, 9.044, 1.15], [8.232, 4.327, 6.227], [1.809, 1.133, 7.721], [0.461, 6.676, 8.591], [5.734, 6.291, 2.168], [3.972, 2.463, 8.305], [9.34, 4.536, 8.548], [6.313, 9.681, 8.06], [10.155, 1.177, 3.73], [5.43, 7.853, 4.109], [10.124, 2.444, 6.74], [7.836, 1.372, 1.816]], "Si": [[1.659, 10.192, 8.439], [9.998, 10.059, 4.316], [2.532, 2.831, 8.878], [4.727, 4.365, 10.523], [9.523, 3.896, 7.036], [6.186, 6.788, 9.206], [3.952, 2.555, 2.244], [5.356, 7.251, 0.875], [5.067, 2.28, 7.102], [3.999, 3.976, 5.064], [1.6, 0.833, 0.707], [5.34, 6.274, 3.784], [7.818, 9.013, 2.624], [3.609, 1.178, 4.764], [6.351, 0.636, 1.419], [4.403, 8.905, 4.792], [6.705, 2.082, 9.475], [1.753, 4.782, 6.814], [9.541, 9.526, 7.312], [2.617, 6.633, 5.052]]}}, "run_times": ["melt and quench on the learned potential PET-MAD-S 1.6 (with VASP's single points, to correct its pressure), 6 runs (99 to 101 atoms): 2,678 to 7,205 s each on 4 vCPUs (AMD EPYC, Intel Xeon).", "r²SCAN+rVV10 relaxation in VASP, 6 runs (99 to 101 atoms): 240 to 494 s each on 16 vCPUs (AMD EPYC, Intel Xeon).", "r²SCAN response to a field in VASP, 4 runs (99 to 101 atoms): 692 to 1,786 s each on 16 vCPUs (AMD EPYC, Intel Xeon).", "r²SCAN+rVV10 force constants in VASP, 4 runs (99 to 101 atoms): 485 to 717 s each on 16 vCPUs (AMD EPYC, Intel Xeon).", "r²SCAN+rVV10 elastic constants in VASP, 6 runs (99 to 101 atoms): 694 to 1,126 s each on 16 vCPUs (AMD EPYC, Intel Xeon).", "HSE06 levels in VASP, 4 runs (99 to 101 atoms): 101 to 154 s each on 16 vCPUs (AMD EPYC, Intel Xeon).", "r²SCAN optical spectrum in VASP, 4 runs (99 to 101 atoms): 536 to 888 s each on 16 vCPUs (AMD EPYC)."]}